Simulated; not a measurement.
{"molecule": "Sb(SiMe3)Cl2", "what": "The cross section and rate for the ionisation of dichloro(trimethylsilyl)antimony by electrons, with its polarisability, in the gas", "formula": "C3H9Cl2SbSi", "ligands": {"SiMe3": "trimethylsilyl"}, "about": "Each species is calculated as one molecule in vacuum, in its lowest form found. Molecules are chosen to fill series, and some have never been made.", "series": ["The ions of M(SiMe3)Cl2, in the gas", "The ions of SbCl2X, in the gas", "The ions of Sb(SiMe3)₃₋ₙClₙ, in the gas"], "method": {"structure": "The lowest form found of the neutral, a singlet, from starts that the learned potential OrbMol-v2 proposed. It was relaxed in ωB97X-D3(BJ), in PySCF.", "cross_section": "The binary-encounter-Bethe (BEB) model of Kim and Rudd (Phys. Rev. A 50, 3954), a formula with no fitted constant, on the binding and kinetic energies of Hartree–Fock orbitals from PySCF 2.15.1. Those are in def2-TZVP. The level with the largest share (92%) of the orbital that ωB97X-D3(BJ)'s ion lacks is moved to ωB97M-V's vertical ionisation energy, as is any that lies above that, and the others keep Hartree–Fock's energies, which are often too deep. The rates depend strongly on those levels, so they're rougher than the peak. It's the total over all the ions that a collision gives, but leaves out excitation followed by autoionisation. Orbitals of like energies are listed together. Atoms beyond Ne have that basis uncontracted, and SBKJC core potentials, after Huo and Kim (Chem. Phys. Lett. 319, 576). Ionisation from those cores is left out.", "on_G₀W₀'s_levels": "The same sum, on ωB97X-D3(BJ)'s orbitals in that basis, with their binding energies from PySCF's G₀W₀ (density-fitted, by analytic continuation), and with no level moved. Each estimates a band of the photoelectron spectrum, without spin–orbit coupling, though beyond about 20 eV a real band often breaks up into satellites. Levels that DFT puts deeper than 40 eV only keep DFT's energies, and are marked so. A level's make-up is Löwdin's, in the free atoms' orbitals.", "dipole_and_polarisability": "ωB97M-V without its VV10 term, in PySCF, with all electrons in x2c-TZVPPall and diffuse functions. The polarisability is the electronic part alone, from the dipole in small static fields."}, "checks_against_measurements": ["On 13 measured peak cross sections of main-group molecules (etchants, CO2 and halides of Si, Ga, Ge and Sn), BEB on Hartree–Fock's levels is off by a mean of 1.54 Å² (20.6%), and it misses the limits that were set beforehand (20% in values, 50% in their differences, and 85% of those with the right sign). Its mean signed error is -9.8%, and its largest is 3.71 Å². Its differences between related molecules are 38% off, and 10 of the 11 that are clearly not zero have the right sign. On those 13, BEB on G₀W₀'s levels is off by 22.7%, and misses the limits too. On 7 more (alcohols, oxides of nitrogen and C2H2), which are too few to judge, the two are off by 12.5% and 20.6%, or 16.1% and 19.5% with a rough value for SiMe4.", "The rates, and the cross sections away from the peak, aren't checked.", "On 240 measured photoelectron bands up to 20 eV, of 50 small closed-shell molecules with no metal (matched in order), G₀W₀ is off by a mean of 0.24 eV (1.6%) and at most 1.0 eV, which passes the limit of 3% that was set beforehand. On 58 measured first bands of closed shells, many with heavy atoms, G₀W₀ is off by a mean of 0.15 eV (1.3%) and at most 0.5 eV, which passes the limit of 3% that was set beforehand. Radicals' aren't checked.", "On 16 measured polarisabilities (of hydrides, halides, three metallocenes and OsO4), ωB97M-V is off by a mean of 0.31 Å³ (3.6%), which passes the limit of 6% that was set beforehand, as do its trends. It had no case like this one, so this counts as unchecked."], "vertical_ionisation_energy_eV": {"ωB97M-V": 8.55, "PBE0-D3(BJ)": 8.4, "r²SCAN-D4": 8.28, "B2GP-PLYP-D3(BJ)": 8.5, "CCSD(T)": 8.59}, "Hartree–Fock_orbitals_[binding_eV,kinetic_eV,electrons]": [[9.0, 17.0, 2, "moved to the ionisation energy"], [11.5, 21.6, 2], [12.1, 23.9, 2], [12.3, 27.6, 4], [12.5, 23.9, 2], [13.1, 20.8, 4], [14.0, 20.9, 2], [14.8, 26.6, 2], [15.2, 25.2, 4], [15.8, 23.4, 6], [17.1, 19.2, 2], [19.9, 12.3, 2], [25.5, 33.0, 4], [26.7, 28.0, 2], [28.9, 14.5, 2], [29.6, 13.0, 2], [305.2, 435.9, 6]], "BEB_cross_section_Å²": {"10 eV": 0.402, "12 eV": 0.992, "15 eV": 3.37, "20 eV": 8.76, "30 eV": 16.0, "50 eV": 21.4, "70 eV": 22.2, "100 eV": 21.1, "200 eV": 16.1, "500 eV": 9.16, "1000 eV": 5.48}, "its_peak": {"eV": 67, "Å²": 22.2}, "BEB_rate_coefficient_for_Maxwellian_electrons_m³_per_s": {"kT = 2 eV": {"value": 6.7e-16, "with_the_methods'_highest_and_lowest_ionisation_energies": [6.6e-16, 7.6e-16]}, "kT = 3 eV": {"value": 5e-15, "with_the_methods'_highest_and_lowest_ionisation_energies": [5e-15, 5.4e-15]}, "kT = 5 eV": {"value": 3.2e-14, "with_the_methods'_highest_and_lowest_ionisation_energies": [3.1e-14, 3.3e-14]}, "kT = 10 eV": {"value": 1.6e-13, "with_the_methods'_highest_and_lowest_ionisation_energies": [1.6e-13, 1.6e-13]}}, "on_G₀W₀'s_levels": {"G₀W₀_levels_[binding_eV,kinetic_eV,electrons,make-up]": [[8.7, 18.2, 2, "44% Sb 5p, 23% Cl 3p"], [10.9, 22.8, 2, "61% Cl 3p"], [11.3, 25.4, 4, "72% Cl 3p"], [11.4, 27.5, 2, "57% C 2p"], [11.5, 25.9, 2, "54% Cl 3p, 30% C 2p"], [12.1, 21.6, 2, "69% Cl 3p"], [12.4, 19.7, 2, "68% Cl 3p"], [13.2, 21.2, 2, "73% Cl 3p"], [14.0, 26.3, 4, "57% C 2p, 36% H 1s"], [14.3, 25.6, 2, "57% C 2p, 35% H 1s"], [14.8, 23.5, 6, "57% C 2p, 32% H 1s"], [15.7, 19.4, 2, "46% C 2p, 21% Si 3s"], [17.9, 12.6, 2, "46% Sb 5s"], [22.4, 33.9, 4, "52% C 2s, 37% H 1s"], [23.3, 27.9, 2, "48% C 2s, 31% H 1s"], [24.3, 14.7, 2, "91% Cl 3s"], [24.9, 12.7, 2, "79% Cl 3s"], [279.3, 435.5, 6, "99% C 1s", "DFT's"]], "BEB_cross_section_Å²": {"10 eV": 0.32, "12 eV": 1.22, "15 eV": 4.43, "20 eV": 10.7, "30 eV": 18.7, "50 eV": 24.4, "70 eV": 24.9, "100 eV": 23.5, "200 eV": 17.8, "500 eV": 10.0, "1000 eV": 5.97}, "its_peak": {"eV": 64, "Å²": 25.0}, "BEB_rate_coefficient_for_Maxwellian_electrons_m³_per_s": {"kT = 2 eV": 7.8e-16, "kT = 3 eV": 6.1e-15, "kT = 5 eV": 3.8e-14, "kT = 10 eV": 1.9e-13}, "agreement": "Its first level, at 8.74 eV, is 2% above ωB97M-V's vertical ionisation energy. Its peak is 12% above that on Hartree–Fock's levels, and its rate at kT = 3 eV is 21% above theirs."}, "in_ωB97M-V": {"dipole_moment_D": 3.68, "mean_polarisability_Å³": 20.2}, "atoms_in_ωB97X-D3(BJ)_Å": "Sb 0.000 0.000 0.000; C -3.465 0.177 -0.854; Si -1.934 -0.642 -1.548; C -2.055 -2.508 -1.492; C -1.536 -0.027 -3.260; H -3.337 1.271 -0.818; H -3.690 -0.177 0.165; H -4.339 -0.041 -1.488; H -1.112 -2.968 -1.827; H -2.275 -2.873 -0.476; H -2.860 -2.861 -2.158; H -2.349 -0.293 -3.955; H -1.416 1.066 -3.265; H -0.601 -0.476 -3.629; Cl -0.026 2.224 -0.765; Cl 1.571 -0.891 -1.507", "run_times": ["ωB97X-D3(BJ) relaxations of a neutral species, with its vibrations, and its single points in four functionals and with spin–orbit coupling, and its ions at that structure, its Hartree–Fock orbitals and its dipole in small fields, in PySCF (16 atoms): 770 s on 8 vCPUs (AMD EPYC).", "ωB97X-D3(BJ) single points of a neutral and its cation, with the neutral's Hartree–Fock orbitals and G0W0 levels, in PySCF (16 atoms): 178 s on 8 vCPUs (AMD EPYC)."]}